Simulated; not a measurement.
{"formula": "Ta2Al", "space_group": "P4_2/mnm", "property": "relaxed structure and ground state", "method": {"name": "revPBE+D3", "program": "dft", "in_general": "The crystal is relaxed with density functional theory in a plane-wave PAW code, using revPBE+D3, with spin. That is revPBE, a GGA functional, with the D3(BJ) correction for dispersion forces. DFT starts from a learned potential's guess (PET-MAD or PET-OMat) where that lies near the starting structure, and from the starting structure too where the guess goes far. A few collinear magnetic orders are tried wherever a moment survives, and the relaxation keeps the starting symmetry unless such an order lowers it. All this is at 0 K, for perfectly ordered crystals, without zero-point energy, spin–orbit coupling or a Hubbard U."}, "structure": {"cell": {"a": 9.801, "c": 5.145}, "sites": [["Ta", "4f", 0.3976, 0.3976, 0], ["Ta", "8i", 0.1293, 0.4642, 0], ["Ta", "8j", 0.1814, 0.1814, 0.2517], ["Al", "2a", 0, 0, 0], ["Al", "8i", 0.0666, 0.7382, 0]], "relaxed_in": "revPBE+D3", "starting_structure": "a calculated one from the Materials Project", "before_relaxation": {"space_group": "P4_2/mnm", "cell": {"a": 9.905, "c": 5.195}, "sites": [["Ta", "4f", 0.398, 0.398, 0], ["Ta", "8i", 0.1292, 0.4642, 0], ["Ta", "8j", 0.1814, 0.1814, 0.2518], ["Al", "2a", 0, 0, 0], ["Al", "8i", 0.0664, 0.7376, 0]]}}, "values": {"volume_Å3_per_atom": 16.48, "density_g_per_cm3": 13.06, "formation_energy_eV_per_atom": -0.27, "band_gap_eV": 0.0, "magnetic_order": "none"}, "notes_on_the_results": {"notes": ["Relaxed Ta₂Al: space group P4_2/mnm, 30 atoms in the primitive cell, 16.48 Å³ per atom, 13.06 g/cm³", "Neighbours: Ta1 has 9 Ta at 2.71 to 3.26 Å and 6 Al (2 at 2.94 and 4 at 3.03 Å). Ta2 has 10 Ta (2 at 2.63 to 2.71 and 8 at 3.10 to 3.17 Å) and 4 Al (1 at 2.75, 1 at 2.76 and 2 at 2.80 Å). Ta3 has 9 Ta (2 at 2.55 to 2.59 and 7 at 3.10 to 3.26 Å) and 5 Al (1 at 2.83, 2 at 2.84 and 2 at 2.86 Å). Al1 has 4 Al at 2.65 Å and 8 Ta (4 at 2.83 and 4 at 2.94 Å) [icosahedron]. Al2 has 2 Al at 2.65 and 2.71 Å and 10 Ta at 2.75 to 3.03 Å [icosahedron].", "Formation energy: −0.270 eV per atom, from bcc Ta (space group Im-3m) and fcc Al (space group Fm-3m).", "Magnetism: no moments. No lower state came from starting with parallel spins.", "Band gap (revPBE+D3): none, so it is a metal. The density of states at the Fermi level, averaged over about 0.1 eV, is 0.53 per eV per atom."]}, "run_times": {"this_calculation": ["The learned potential PET-MAD, first guess at the structure, which DFT may not use (30 atoms): 12 s on 4 vCPUs (Intel Xeon).", "revPBE+D3 single point, 4 runs (30 atoms): from 27 s (72 k-points, light settings) to 48 s (72 k-points, spin-polarised, light settings) on 4 vCPUs (Intel Xeon), summing to 2.7 min.", "revPBE+D3 single point (30 atoms, 180 k-points): 17 s on 16 vCPUs (Intel Xeon).", "revPBE+D3 relaxation (30 atoms, 72 k-points, 5 steps): 15 s on 16 vCPUs (AMD EPYC).", "revPBE+D3 single point with band energies (30 atoms, 90 k-points, bands at 72 k-points): 28 s on 16 vCPUs (Intel Xeon).", "s-dftd3, D3 dispersion energies at several volumes (30 atoms): 2 s on 4 vCPUs (AMD EPYC).", "Together these used 28 vCPU-minutes."]}}